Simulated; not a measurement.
{"formula": "BaCaGe", "space_group": "Pnma", "property": "Seebeck coefficient against doping and temperature", "of": {"carriers": "electrons"}, "method": {"name": "Boltzmann equation at a constant relaxation time, on r²SCAN's bands with spin–orbit coupling", "program": "The DFT code and BoltzTraP2 26.3.1", "known_error": "In our tests on 18 doped crystals with gaps under 1 eV in r²SCAN, it missed 76 measured coefficients by 24 μV/K in the median, and nine in ten by under 100. Our checks add no k-points between the lines that a note describes, so a value can occasionally be off by several times what they show, above all where many bands cross near an edge, as in a supercell."}, "notes": ["The undoped values hang on the gap, and the coefficient above all on the assumption that electrons and holes have the same relaxation time. At 300 K they hold only for a perfect crystal, since a real one's defects can outnumber so few carriers.", "Each mass is that of one parabolic band with as many electrons and the same conductivity or Seebeck coefficient. Those are of the electrons alone, and count the undoped crystal's own among them.", "The values without an axis are for grains of all orientations side by side.", "While one sign of carrier conducts, the coefficient depends on how the relaxation time changes with energy, and not on its length. The second set of values has scattering in proportion to the density of states, which in doped crystals missed measurements by more, nearly always falling short, and sometimes had the wrong sign.", "Doping only moves the Fermi level in the static crystal's bands, which is crude at 10²¹ per cm³. Phonon drag and polarons are left out, and whether the crystal can be so doped or so heated isn't calculated."], "caution": "Some of these results are doubtful; see the notes after them.", "values": {"net_doping_per_cm3": [1e+18, 1e+19, 1e+20, 1e+21], "seebeck_coefficient_microvolt_per_K": {"300 K": [-365, -180, -63, -31], "600 K": [-373, -277, -127, -65], "900 K": [-200, -272, -189, -93]}, "seebeck_coefficient_with_scattering_by_density_of_states_microvolt_per_K": {"300 K": [-312, -129, -12, 33], "600 K": [-368, -204, -44, 44], "900 K": [-269, -234, -87, 32]}, "seebeck_coefficient_by_axis_microvolt_per_K": {"a": {"300 K": [-368, -181, -59, -53], "600 K": [-313, -276, -129, -104], "900 K": [-99, -234, -205, -135]}, "b": {"300 K": [-366, -181, -64, -24], "600 K": [-377, -278, -127, -51], "900 K": [-209, -274, -183, -76]}, "c": {"300 K": [-363, -178, -61, -29], "600 K": [-413, -276, -127, -62], "900 K": [-277, -300, -188, -90]}}, "conductivity_over_relaxation_time_1e18_per_ohm_m_s": {"300 K": [0.079, 0.76, 5.8, 26], "600 K": [0.09, 0.64, 5.2, 23], "900 K": [0.44, 0.69, 4.1, 21]}, "conductivity_over_relaxation_time_by_axis_1e18_per_ohm_m_s": {"a": {"300 K": [0.044, 0.43, 3.2, 15], "600 K": [0.053, 0.36, 2.9, 15], "900 K": [0.3, 0.42, 2.4, 14]}, "b": {"300 K": [0.13, 1.3, 9.9, 42], "600 K": [0.15, 1.1, 8.8, 37], "900 K": [0.73, 1.1, 6.9, 32]}, "c": {"300 K": [0.061, 0.58, 4.3, 20], "600 K": [0.065, 0.48, 3.8, 18], "900 K": [0.3, 0.5, 3.1, 15]}}, "undoped_seebeck_coefficient_microvolt_per_K": {"300 K": -387, "600 K": -230, "900 K": -183}, "undoped_seebeck_coefficient_with_scattering_by_density_of_states_microvolt_per_K": {"300 K": -778, "600 K": -404, "900 K": -271}, "undoped_seebeck_coefficient_by_axis_microvolt_per_K": {"a": {"300 K": -186, "600 K": -69, "900 K": -74}, "b": {"300 K": -359, "600 K": -240, "900 K": -194}, "c": {"300 K": -661, "600 K": -370, "900 K": -268}}, "undoped_conductivity_over_relaxation_time_1e18_per_ohm_m_s": {"300 K": 0.00019, "600 K": 0.052, "900 K": 0.42}, "undoped_conductivity_over_relaxation_time_by_axis_1e18_per_ohm_m_s": {"a": {"300 K": 0.00012, "600 K": 0.035, "900 K": 0.29}, "b": {"300 K": 0.00033, "600 K": 0.086, "900 K": 0.7}, "c": {"300 K": 0.00013, "600 K": 0.034, "900 K": 0.28}}, "undoped_carriers_of_each_sign_per_cm3": {"300 K": 1800000000000000.0, "600 K": 6e+17, "900 K": 6.8e+18}, "fermi_level_above_the_conduction_band_bottom_eV": {"300 K": [-0.04, 0.03, 0.17, 0.43], "600 K": [-0.14, -0.03, 0.14, 0.39], "900 K": [-0.14, -0.09, 0.09, 0.35]}, "conductivity_mass_in_electron_masses": {"300 K": [0.36, 0.37, 0.48, 1.1], "600 K": [0.43, 0.44, 0.55, 1.2], "900 K": [0.58, 0.59, 0.69, 1.4]}, "seebeck_mass_in_electron_masses": {"300 K": [0.37, 0.37, 0.46, 1.0], "600 K": [0.42, 0.43, 0.52, 1.1], "900 K": [0.54, 0.55, 0.63, 1.1]}, "highest_power_factor_over_relaxation_time_1e10_W_per_m_K2_s": {"300 K": null, "600 K": 10, "900 K": 18}, "doping_at_that_power_factor_per_cm3": {"300 K": null, "600 K": 1e+21, "900 K": 6e+20}, "seebeck_coefficient_at_that_power_factor_microvolt_per_K": {"300 K": null, "600 K": -65, "900 K": -108}, "with_a_coefficient_of_at_least_100_microvolt_per_K": {"highest_power_factor_over_relaxation_time_1e10_W_per_m_K2_s": {"600 K": 8.8}, "doping_at_that_power_factor_per_cm3": {"600 K": 2e+20}, "seebeck_coefficient_at_that_power_factor_microvolt_per_K": {"600 K": -100}}, "gap_of_these_bands_eV": 0.47}, "structure": {"cell": {"a": 8.599, "b": 5.093, "c": 9.133}, "sites": [["Ba", "4c", 0.0276, 0.25, 0.1766], ["Ca", "4c", 0.1417, 0.25, 0.5759], ["Ge", "4c", 0.2825, 0.25, 0.8931]], "relaxed_in": "r²SCAN", "starting_structure": "a calculated one from the Materials Project"}, "ground_state": {"method": "r²SCAN", "program": "dft", "energy_above_hull_meV_per_atom": 0, "magnetic_order": "none"}, "notes_on_the_results": {"notes": ["The undoped crystal's own electrons and holes change the coefficient by 10 μV/K or more up to 10¹⁸ per cm³ at 600 K and up to 10¹⁹ at 900 K, and the second set's often at heavier doping and lower temperature too. Those values hang on the gap, and on giving electrons and holes the same relaxation time. r²SCAN usually makes a gap too narrow. HSE06 gives these bands a gap of 0.68 eV.", "The bands have a gap of 0.47 eV, against a gap of 0.47 eV without spin–orbit coupling.", "Within 0.3 eV of their bottom, the conduction bands have minima at Γ (one valley).", "The sums count the calculated bands' states within 1.2 eV of the band edges, with BoltzTraP2's limit on the Fermi function's argument (fd._FD_XMAX) set to 60. For the second set, our script finds the mean squared velocity at each energy in bins of 0.005 meV, on up to eight randomly shifted k-meshes.", "BoltzTraP2 interpolated the bands from 323 k-points that symmetry leaves distinct, and misses further points near the edges by about 2 meV. The crystal's lattice planes lie up to 9.1 Å apart, so each k-point near a band edge was put on a line of 12 across the zone, at right angles to those planes. As a check, the sums were repeated with lines of half as many, and with a Fourier series that is smoother from one line to the next, each time with other random shifts. That changes the given tables of Seebeck coefficients and conductivities by 4% or less, with a coefficient's size taken as at least 86 μV/K and at most 500. Any that it changes by over 5%, or doesn't give, is null, as is an axis's coefficient wherever its conductivity is. So is any mass or power factor that rests on one, or itself changes by over 10%, or whose best doping isn't settled.", "The highest power factor is sought among the dopings of 10¹⁷ to 10²¹ per cm³ that give the coefficient the carriers' own sign, and leave the Fermi level within 0.5 eV of the gap. At 600 K it is still rising at one of those limits. At 600 K its coefficient is under 100 μV/K in size, so the carriers' own conduction of heat would leave a poor thermoelectric.", "The remaining notes are on the crystal's structure and ground state.", "In r²SCAN, a gap as narrow as this crystal's is often half the real one, or less."]}, "run_times": {"this_property": ["r²SCAN+SOC single point with band energies, 5 runs (12 atoms, 54 k-points): from 17 s (bands at 6 k-points) to 77 s (bands at 216 k-points) on 16 vCPUs, summing to 3.2 min.", "BoltzTraP2, band interpolation and Boltzmann transport, 3 runs (12 atoms, 17 bands): from 18 s to 26 s (both of those: 323 irreducible k-points) on 4 vCPUs (AMD EPYC), summing to 69 s.", "BoltzTraP2, band interpolation and search for valleys (12 atoms, 17 bands, 113 irreducible k-points): 5 s on 4 vCPUs (Intel Xeon).", "Together these used 57 vCPU-minutes."]}}